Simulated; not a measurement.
{"material": "Ti₂N on AlN(0001)", "family": "contacts to nitride semiconductors", "design": {"semiconductor": "AlN", "face": "(0001)", "contact": "Ti2N"}, "name": "Ti₂N on AlN(0001)", "semiconductor": "AlN", "semiconductor_face": "(0001)", "contact": "Ti2N", "contact_structure": "relaxed from COD 1100031", "contact_space_group": "P4_2/mnm", "spin": "none, so any magnetic order is left out", "terminating_element": null, "segregated_element": null, "method": "Periodic cells of alternating semiconductor and contact, each with two interfaces and its own orientation of the contact, which takes the strain. The learned potential PET-MAD chose each cell's endings and arrangement. Our DFT code then relaxed all but the semiconductor's middle in r²SCAN (PAW, 480 eV). A barrier joins r²SCAN's Fermi level to the bulk's HSE06 band edges through the electrostatic potential in that middle, with spin–orbit coupling in the valence edge. It is the named face's, and the interface energy is the mean of that face's and the opposite one's. The interface energy is against the bulk semiconductor and the strained contact, whose strain energy is the learned potential's, at the chemical potentials given, which are in the middle of any range that is left free, and against the pure element for any added atoms. That with no reservoir has each cell at the potentials that favour it least, of those that the two crystals allow. A relaxation has settled once its forces are under 0.12 eV/Å and the next step promises under 0.03 eV, or once they are under 0.35 eV/Å and two steps have gained under 0.03 eV.", "check_against_measurements": {"summary": "This method failed its comparison with measurements on such contacts. Against published electron barriers of 13 contacts on GaN and AlN, it was 1.16 eV off (root mean square), though studies of n-type and p-type layers differ by more than that among themselves. Within one study, the difference between two contacts was 1.00 eV off, which is worse than the 0.42 eV of predicting none. AlGaN₂, BN, most compounds and interface energies are unchecked. That comparison came before the search was made to favour stoichiometric faces, and a rerun of most of its cases was still worse than predicting none. The calculated gaps of GaN and AlN are 3.15 and 5.61 eV, against a measured 3.43 (Liu et al., MRS Proceedings) and 6.02 (Physical Review B 82, 075208, 2010). So these values are this method's, and aren't known to be a real contact's.", "properties": {}}, "notes": ["with one cell, the barrier is that of the arrangement found, and another search could give a different one", "on this polar face the barrier is rough, as the potential's slope in the semiconductor's middle is followed in a straight line to the face", "every interface is clean and at 0 K; the search lets the outer 3 to 4 Å of each crystal mix, which for a reactive metal can take up most or all of the contact, as that may be only 11 Å thick", "the search is short and can miss the lowest arrangement, and the barriers have no image lowering or band bending", "the k-mesh is shifted to leave out the zone's centre, so states at a band's very edge aren't sampled; a negative barrier means that the Fermi level lies in the band, and its size is rough", "VASP supplied the band edges' small steps from the k-mesh to the true extrema, and the spin–orbit shift", "the search could add or remove outer atoms, so the element that meets the contact needn't be the one that usually ends this face"], "electron_barrier_eV": 2.46, "hole_barrier_eV": 3.15, "hse06_band_gap_eV": 5.61, "interface_energy_J_per_m2": 1.0, "interface_energy_with_no_reservoir_J_per_m2": 2.76, "values_are": "means over the cells", "cells_without_a_result": 0, "barrier_standard_error_eV": 0.27, "barrier_standard_error_is": "from the 0.27 eV by which such a contact's cells usually scatter", "chemical_potentials_against_the_elements_eV": {"Al": -1.63, "N": -1.63, "Ti": -1.39}, "cells": [{"contact_face": "(210)", "contact_strains_percent": [2.8, -2.5], "area_angstrom2": 66.8, "formula": "Al64N97Ti48", "electron_barrier_eV": 2.46, "hole_barrier_eV": 3.15, "interface_energy_J_per_m2": 1.0, "rough_electron_barrier_at_the_opposite_face_eV": 2.31, "k_mesh": [4, 4, 1], "largest_force_eV_per_angstrom": 0.022, "relaxation_settled": true, "thickest_mixed_layer_angstrom": 0.3, "contact_atoms": 72, "contact_atoms_over_3.6_angstrom_from_the_semiconductors": 40, "structure_from_the_learned_potential": {"lattice_angstrom": [[6.212, 0.0, 0.0], [0.0, 10.759, 0.0], [-1.552, 2.349, 34.462]], "species": ["Ti", "Ti", "Ti", "Ti", "N", "N", "N", "N", "N", "N", "Ti", "Ti", "Ti", "Ti", "N", "Ti", "Ti", "Ti", "Ti", "N", "N", "N", "N", "N", "N", "N", "N", "Al", "Al", "Al", "Al", "Al", "Al", "Al", "Al", "N", "N", "N", "N", "N", "N", "N", "N", "Al", "Al", "Al", "Al", "Al", "Al", "Al", "Al", "N", "N", "N", "N", "N", "N", "N", "N", "Al", "Al", "Al", "Al", "Al", "Al", "Al", "Al", "N", "N", "N", "N", "N", "N", "N", "N", "Al", "Al", "Al", "Al", "Al", "Al", "Al", "Al", "N", "N", "N", "N", "N", "N", "N", "N", "Al", "Al", "Al", "Al", "Al", "Al", "Al", "Al", "N", "N", "N", "N", "N", "N", "N", "N", "Al", "Al", "Al", "Al", "Al", "Al", "Al", "Al", "N", "N", "N", "N", "N", "N", "N", "N", "Al", "Al", "Al", "Al", "Al", "Al", "Al", "Al", "N", "N", "N", "N", "N", "N", "N", "N", "Al", "Al", "Al", "Al", "Al", "Al", "Al", "Al", "N", "N", "N", "N", "N", "N", "N", "N", "Ti", "Ti", "Ti", "Ti", "Ti", "Ti", "Ti", "Ti", "N", "N", "N", "N", "Ti", "Ti", "Ti", "Ti", "N", "N", "Ti", "Ti", "Ti", "Ti", "N", "N", "Ti", "Ti", "Ti", "Ti", "N", "N", "Ti", "Ti", "Ti", "Ti", "N", "N", "Ti", "Ti", "Ti", "Ti", "N", "N", "Ti", "Ti", "Ti", "Ti", "N", "N", "Ti", "Ti", "Ti", "Ti", "N", "N"], "cartesian_positions_angstrom": [[3.13, 1.897, -14.518], [-0.021, 1.896, -14.518], [1.552, 7.397, -14.365], [4.657, 7.385, -14.314], [1.554, 9.353, -13.43], [4.658, 9.203, -13.243], [1.551, 4.476, -12.814], [4.657, 4.636, -12.714], [0.0, 1.662, -12.509], [3.109, 1.662, -12.51], [3.003, 5.695, -12.416], [0.098, 5.694, -12.413], [4.659, 0.249, -12.334], [1.553, 0.24, -12.314], [1.551, 7.068, -12.387], [4.661, 2.86, -12.148], [1.555, 2.786, -12.082], [2.969, 8.541, -12.041], [0.134, 8.542, -12.04], [6.209, 10.659, -10.439], [3.112, 10.659, -10.439], [4.66, 8.056, -10.344], [3.094, 5.395, -10.295], [0.011, 5.394, -10.294], [1.555, 8.139, -10.186], [4.658, 2.701, -10.177], [1.552, 2.691, -10.14], [4.66, 9.803, -9.666], [6.198, 1.741, -9.687], [3.118, 1.741, -9.687], [3.106, 7.146, -9.632], [6.213, 7.146, -9.633], [4.658, 4.541, -9.662], [1.554, 9.868, -9.612], [1.552, 4.537, -9.634], [4.659, 9.863, -7.8], [6.206, 1.761, -7.805], [3.11, 1.761, -7.805], [3.112, 7.176, -7.765], [6.207, 7.176, -7.765], [4.658, 4.494, -7.778], [1.553, 9.893, -7.755], [1.553, 4.492, -7.761], [1.552, 2.678, -7.201], [4.658, 2.686, -7.199], [1.553, 8.077, -7.171], [4.659, 8.069, -7.154], [6.204, 0.002, -7.147], [3.113, 0.002, -7.146], [3.108, 5.378, -7.151], [6.209, 5.378, -7.151], [-0.005, -0.002, -5.272], [3.11, -0.002, -5.271], [1.553, 2.684, -5.3], [6.211, 5.379, -5.27], [4.658, 2.688, -5.299], [3.106, 5.379, -5.27], [1.553, 8.071, -5.283], [4.659, 8.072, -5.275], [4.659, 9.861, -4.662], [1.553, 9.861, -4.67], [6.211, 1.796, -4.677], [4.659, 4.478, -4.674], [3.106, 1.796, -4.677], [1.552, 4.477, -4.676], [6.213, 7.173, -4.67], [3.104, 7.173, -4.67], [4.659, 9.863, -2.781], [1.553, 9.863, -2.781], [6.212, 1.793, -2.781], [4.659, 4.483, -2.781], [3.106, 1.793, -2.781], [1.553, 4.483, -2.781], [6.212, 7.173, -2.781], [3.106, 7.173, -2.781], [0.0, 0.0, -2.193], [3.106, 0.0, -2.193], [1.553, 2.69, -2.193], [6.212, 5.38, -2.193], [4.659, 2.69, -2.193], [3.106, 5.38, -2.193], [1.553, 8.069, -2.193], [4.659, 8.069, -2.193], [0.0, 0.0, -0.294], [3.106, 0.0, -0.294], [1.553, 2.69, -0.294], [6.212, 5.38, -0.294], [4.659, 2.69, -0.294], [3.106, 5.38, -0.294], [1.553, 8.069, -0.294], [4.659, 8.069, -0.294], [4.659, 9.863, 0.294], [1.553, 9.863, 0.294], [6.212, 1.793, 0.294], [4.659, 4.483, 0.294], [3.106, 1.793, 0.294], [1.553, 4.483, 0.294], [6.212, 7.173, 0.294], [3.106, 7.173, 0.294], [4.659, 9.863, 2.193], [1.553, 9.863, 2.193], [6.212, 1.793, 2.193], [4.659, 4.483, 2.193], [3.106, 1.793, 2.193], [1.553, 4.483, 2.193], [6.212, 7.173, 2.193], [3.106, 7.173, 2.193], [0.0, 0.0, 2.781], [3.106, 0.0, 2.781], [1.553, 2.69, 2.781], [6.212, 5.38, 2.781], [4.659, 2.69, 2.781], [3.106, 5.38, 2.781], [1.553, 8.069, 2.781], [4.659, 8.069, 2.781], [0.0, -0.011, 4.69], [3.106, -0.011, 4.69], [1.553, 2.685, 4.69], [6.212, 5.389, 4.688], [4.659, 2.686, 4.69], [3.106, 5.389, 4.688], [1.553, 8.076, 4.701], [4.659, 8.077, 4.7], [4.659, 9.869, 5.288], [1.553, 9.868, 5.288], [6.212, 1.774, 5.249], [4.659, 4.486, 5.242], [3.106, 1.774, 5.249], [1.553, 4.486, 5.242], [6.211, 7.185, 5.269], [3.106, 7.185, 5.269], [4.659, 4.48, 7.146], [1.553, 4.481, 7.146], [3.106, 1.762, 7.156], [0.001, 1.762, 7.156], [0.001, 7.195, 7.196], [3.106, 7.195, 7.196], [4.659, 9.877, 7.218], [1.554, 9.878, 7.218], [1.553, 2.672, 7.659], [4.659, 2.672, 7.659], [6.212, 5.381, 7.714], [3.106, 5.381, 7.714], [4.659, 8.095, 7.771], [1.553, 8.096, 7.771], [6.212, 10.754, 7.828], [3.106, 10.754, 7.827], [1.551, 2.609, 9.553], [4.657, 2.609, 9.553], [6.208, 5.391, 9.596], [3.102, 5.391, 9.596], [4.657, 8.118, 9.715], [1.551, 8.118, 9.715], [3.103, 10.722, 9.78], [6.209, 10.723, 9.78], [6.21, 7.145, 10.368], [3.104, 7.145, 10.368], [1.549, 4.305, 10.451], [4.655, 4.305, 10.451], [3.104, 1.832, 10.516], [6.21, 1.832, 10.517], [1.552, 9.908, 10.753], [4.658, 9.908, 10.753], [3.101, 3.609, 11.66], [6.207, 3.61, 11.66], [-0.002, 6.721, 12.269], [3.104, 6.721, 12.27], [3.102, 8.586, 13.02], [6.208, 8.585, 13.02], [1.547, 3.105, 12.965], [4.654, 3.105, 12.965], [1.548, 9.915, 13.038], [4.654, 9.915, 13.038], [4.659, 6.061, 13.321], [1.552, 6.061, 13.321], [3.103, 0.569, 13.325], [6.209, 0.569, 13.329], [3.103, 2.454, 14.275], [6.208, 2.456, 14.278], [3.105, 4.382, 15.201], [6.211, 4.381, 15.209], [1.554, 9.719, 15.213], [4.653, 9.719, 15.213], [1.552, 5.803, 15.398], [4.658, 5.803, 15.398], [1.555, 1.895, 15.554], [4.657, 1.895, 15.554], [3.106, 7.217, 15.657], [6.212, 7.217, 15.66], [3.104, 9.126, 16.522], [6.21, 9.127, 16.515], [3.106, 0.248, 17.454], [6.213, 0.254, 17.425], [1.553, 5.527, 17.466], [4.657, 5.528, 17.466], [1.551, 1.633, 17.666], [4.662, 1.633, 17.666], [1.554, 8.558, 17.808], [4.658, 8.558, 17.808], [3.108, 3.038, 17.818], [6.213, 3.045, 17.84], [3.106, 4.943, 18.743], [6.212, 4.947, 18.781], [3.105, 6.862, 19.719], [6.212, 6.876, 19.648], [1.586, 1.388, 19.781], [4.628, 1.386, 19.782], [1.559, 8.33, 19.858], [4.653, 8.331, 19.859]]}, "structure_relaxed_in_r2scan": {"lattice_angstrom": [[6.212, 0.0, 0.0], [0.0, 10.759, 0.0], [-1.554, 2.158, 34.429]], "species": ["Ti", "Ti", "Ti", "Ti", "N", "N", "N", "N", "N", "N", "Ti", "Ti", "Ti", "Ti", "N", "Ti", "Ti", "Ti", "Ti", "N", "N", "N", "N", "N", "N", "N", "N", "Al", "Al", "Al", "Al", "Al", "Al", "Al", "Al", "N", "N", "N", "N", "N", "N", "N", "N", "Al", "Al", "Al", "Al", "Al", "Al", "Al", "Al", "N", "N", "N", "N", "N", "N", "N", "N", "Al", "Al", "Al", "Al", "Al", "Al", "Al", "Al", "N", "N", "N", "N", "N", "N", "N", "N", "Al", "Al", "Al", "Al", "Al", "Al", "Al", "Al", "N", "N", "N", "N", "N", "N", "N", "N", "Al", "Al", "Al", "Al", "Al", "Al", "Al", "Al", "N", "N", "N", "N", "N", "N", "N", "N", "Al", "Al", "Al", "Al", "Al", "Al", "Al", "Al", "N", "N", "N", "N", "N", "N", "N", "N", "Al", "Al", "Al", "Al", "Al", "Al", "Al", "Al", "N", "N", "N", "N", "N", "N", "N", "N", "Al", "Al", "Al", "Al", "Al", "Al", "Al", "Al", "N", "N", "N", "N", "N", "N", "N", "N", "Ti", "Ti", "Ti", "Ti", "Ti", "Ti", "Ti", "Ti", "N", "N", "N", "N", "Ti", "Ti", "Ti", "Ti", "N", "N", "Ti", "Ti", "Ti", "Ti", "N", "N", "Ti", "Ti", "Ti", "Ti", "N", "N", "Ti", "Ti", "Ti", "Ti", "N", "N", "Ti", "Ti", "Ti", "Ti", "N", "N", "Ti", "Ti", "Ti", "Ti", "N", "N", "Ti", "Ti", "Ti", "Ti", "N", "N"], "cartesian_positions_angstrom": [[3.147, 1.93, -14.512], [-0.041, 1.93, -14.512], [1.553, 7.362, -14.361], [4.659, 7.371, -14.313], [1.553, 9.291, -13.452], [4.659, 9.189, -13.226], [1.553, 4.446, -12.807], [4.659, 4.608, -12.683], [0.016, 1.644, -12.501], [3.09, 1.644, -12.501], [3.004, 5.694, -12.449], [0.102, 5.694, -12.449], [4.659, 0.228, -12.391], [1.553, 0.175, -12.395], [1.553, 7.053, -12.375], [4.659, 2.851, -12.149], [1.553, 2.774, -12.068], [2.98, 8.493, -12.036], [0.127, 8.493, -12.036], [6.203, 10.678, -10.384], [3.115, 10.678, -10.384], [4.659, 8.066, -10.319], [3.098, 5.398, -10.26], [0.008, 5.398, -10.26], [1.553, 8.132, -10.171], [4.659, 2.704, -10.162], [1.553, 2.697, -10.122], [4.659, 9.814, -9.666], [6.197, 1.74, -9.692], [3.12, 1.74, -9.692], [3.109, 7.144, -9.634], [6.208, 7.144, -9.634], [4.659, 4.54, -9.678], [1.553, 9.873, -9.627], [1.553, 4.543, -9.645], [4.659, 9.863, -7.772], [6.207, 1.765, -7.782], [3.111, 1.765, -7.782], [3.111, 7.178, -7.744], [6.206, 7.178, -7.744], [4.659, 4.492, -7.759], [1.553, 9.89, -7.742], [1.553, 4.492, -7.742], [1.553, 2.681, -7.208], [4.659, 2.689, -7.205], [1.553, 8.079, -7.179], [4.659, 8.071, -7.158], [6.206, 0.003, -7.153], [3.112, 0.003, -7.153], [3.109, 5.378, -7.161], [6.209, 5.378, -7.161], [-0.004, -0.0, -5.263], [3.109, -0.0, -5.263], [1.553, 2.685, -5.29], [6.211, 5.382, -5.263], [4.659, 2.689, -5.289], [3.106, 5.382, -5.263], [1.553, 8.074, -5.274], [4.659, 8.074, -5.265], [4.659, 9.863, -4.671], [1.553, 9.863, -4.678], [6.211, 1.797, -4.686], [4.659, 4.48, -4.683], [3.107, 1.797, -4.686], [1.553, 4.479, -4.686], [6.214, 7.174, -4.68], [3.104, 7.174, -4.68], [4.659, 9.863, -2.781], [1.553, 9.863, -2.781], [6.212, 1.793, -2.781], [4.659, 4.483, -2.781], [3.106, 1.793, -2.781], [1.553, 4.483, -2.781], [6.212, 7.173, -2.781], [3.106, 7.173, -2.781], [0.0, 0.0, -2.193], [3.106, 0.0, -2.193], [1.553, 2.69, -2.193], [6.212, 5.38, -2.193], [4.659, 2.69, -2.193], [3.106, 5.38, -2.193], [1.553, 8.069, -2.193], [4.659, 8.069, -2.193], [0.0, 0.0, -0.294], [3.106, 0.0, -0.294], [1.553, 2.69, -0.294], [6.212, 5.38, -0.294], [4.659, 2.69, -0.294], [3.106, 5.38, -0.294], [1.553, 8.069, -0.294], [4.659, 8.069, -0.294], [4.659, 9.863, 0.294], [1.553, 9.863, 0.294], [6.212, 1.793, 0.294], [4.659, 4.483, 0.294], [3.106, 1.793, 0.294], [1.553, 4.483, 0.294], [6.212, 7.173, 0.294], [3.106, 7.173, 0.294], [4.659, 9.863, 2.193], [1.553, 9.863, 2.193], [6.212, 1.793, 2.193], [4.659, 4.483, 2.193], [3.106, 1.793, 2.193], [1.553, 4.483, 2.193], [6.212, 7.173, 2.193], [3.106, 7.173, 2.193], [0.0, 0.0, 2.781], [3.106, 0.0, 2.781], [1.553, 2.69, 2.781], [6.212, 5.38, 2.781], [4.659, 2.69, 2.781], [3.106, 5.38, 2.781], [1.553, 8.069, 2.781], [4.659, 8.069, 2.781], [0.0, -0.008, 4.679], [3.106, -0.007, 4.679], [1.553, 2.691, 4.679], [6.212, 5.393, 4.677], [4.659, 2.691, 4.679], [3.106, 5.393, 4.678], [1.553, 8.081, 4.687], [4.659, 8.081, 4.687], [4.659, 9.872, 5.297], [1.553, 9.871, 5.297], [6.212, 1.778, 5.256], [4.659, 4.492, 5.255], [3.106, 1.778, 5.257], [1.553, 4.492, 5.255], [6.212, 7.189, 5.276], [3.106, 7.189, 5.276], [4.659, 4.489, 7.148], [1.552, 4.49, 7.148], [3.106, 1.768, 7.147], [-0.0, 1.768, 7.146], [-0.0, 7.199, 7.181], [3.106, 7.199, 7.182], [4.659, 9.879, 7.211], [1.553, 9.879, 7.211], [1.552, 2.68, 7.672], [4.659, 2.68, 7.672], [6.212, 5.393, 7.746], [3.106, 5.392, 7.745], [4.66, 8.094, 7.784], [1.552, 8.094, 7.784], [6.212, 10.759, 7.844], [3.106, 10.758, 7.844], [1.552, 2.619, 9.54], [4.659, 2.619, 9.54], [6.212, 5.43, 9.613], [3.106, 5.426, 9.611], [4.661, 8.129, 9.707], [1.55, 8.129, 9.707], [3.106, 10.742, 9.776], [6.212, 10.743, 9.773], [6.212, 7.194, 10.4], [3.106, 7.193, 10.39], [1.552, 4.338, 10.464], [4.66, 4.338, 10.464], [3.106, 1.877, 10.483], [6.212, 1.875, 10.488], [1.551, 9.942, 10.753], [4.66, 9.942, 10.752], [3.106, 3.611, 11.631], [6.212, 3.614, 11.632], [-0.001, 6.726, 12.326], [3.105, 6.723, 12.307], [3.105, 8.62, 12.959], [6.211, 8.624, 12.959], [1.552, 3.121, 12.951], [4.659, 3.121, 12.951], [1.552, 9.894, 13.013], [4.659, 9.894, 13.013], [4.652, 6.058, 13.306], [1.559, 6.058, 13.306], [3.105, 0.547, 13.377], [6.211, 0.548, 13.383], [3.105, 2.436, 14.241], [6.211, 2.436, 14.248], [3.105, 4.354, 15.16], [6.211, 4.352, 15.17], [1.559, 9.551, 15.188], [4.652, 9.551, 15.188], [1.551, 5.714, 15.4], [4.659, 5.714, 15.4], [1.554, 1.901, 15.521], [4.657, 1.901, 15.521], [3.105, 7.103, 15.761], [6.211, 7.098, 15.764], [3.105, 9.018, 16.494], [6.211, 9.014, 16.49], [3.105, 0.131, 17.37], [6.211, 0.145, 17.321], [1.548, 5.34, 17.464], [4.662, 5.34, 17.464], [1.549, 1.498, 17.594], [4.662, 1.498, 17.594], [1.548, 8.481, 17.817], [4.662, 8.481, 17.817], [3.105, 2.848, 17.806], [6.211, 2.861, 17.847], [3.105, 4.747, 18.695], [6.211, 4.761, 18.772], [3.105, 6.67, 19.684], [6.211, 6.71, 19.588], [1.59, 1.149, 19.704], [4.62, 1.149, 19.704], [1.566, 8.14, 19.872], [4.644, 8.14, 19.872]]}}], "notes_on_the_results": {"notes": ["the search could add or remove atoms at the chemical potentials given, as if from a reservoir, and the interface energy includes what that gained; had the two crystals been their only source, with pure elements left over, the same cells would give 2.76 J/m², or less if those elements reacted in turn"]}, "run_times": ["structure search with the learned potential PET-MAD (209 atoms): 1,069 s on 16 vCPUs (AMD EPYC).", "r²SCAN relaxation in our DFT code (209 atoms): 319 s on 16 vCPUs (AMD EPYC).", "r²SCAN single point in our DFT code (209 atoms): 918 s on 16 vCPUs (Intel Xeon)."]}